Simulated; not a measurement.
{"formula": "Zr4MnN2", "space_group": "Cmcm", "property": "orbital make-up of the electronic states", "method": {"name": "r²SCAN, with Löwdin's projections of the states", "program": "our DFT code", "known_error": "In our tests on 61 crystals, our DFT code and VASP agreed within 0.05 eV on a centre and 1 point on a share nine times in ten, but another choice of orbitals often changes a share by 10 to 60% of itself, and typically moves a centre by 0.1 eV, or by 0.3 for an early metal's d and 0.7 for a metal's p."}, "notes": ["Our DFT code projects the states on free atoms' orbitals, made orthogonal by Löwdin's method, and our own script averages over energy, so counts and shares are approximate.", "A shell's centre is the mean energy of the middle 80% of its filled states, over all its element's atoms, and its marks are the means around their 10% and 90% points. Its count includes its share of the bonds, so a formally empty shell has one too.", "What a shell has below the lowest energy that is counted, as in the 2s bands of N, O and F, is left out, so its count can be short.", "Energies are from the Fermi level, and states are counted down to −12 eV. A shell may have gaps between its marks, so its centre is a mean and needn't be a level. Weight in a distant band can pull a mark far out, and the centre too.", "Densities of states are of both spins, and are converged to about 5%, except beside narrow peaks and in dips. Those at the Fermi level are averaged over about 0.1 eV, so beside a steep edge they take in its tail.", "The rest of the states lies in shells that aren't named, such as most elements' outer s, or in no orbital, as between the atoms. Most metals' empty p shells aren't projected on, so their neighbours' counts and shares take in part of that weight.", "The remaining notes are on the crystal's structure and ground state.", "r²SCAN can give a metal moments that are too large, or that the real one lacks, and can choose the wrong order."], "values": {"filled_shells": {"Zr 4d": {"electrons_per_atom": 2.8, "centre_eV": -2.3, "lower_mark_eV": -5.2, "upper_mark_eV": -0.4}, "Mn 3d": {"electrons_per_atom": 5.6, "centre_eV": -2.51, "lower_mark_eV": -3.2, "upper_mark_eV": -0.7}, "N 2p": {"electrons_per_atom": 4.1, "centre_eV": -4.67, "lower_mark_eV": -5.7, "upper_mark_eV": -3.2}}, "states_at_the_fermi_level_per_eV_per_atom": 0.43, "mean_states_per_eV_per_atom_in_ranges_from_the_fermi_level": {"−1.5 to 0 eV": 0.71, "−0.3 to 0 eV": 0.6, "0 to 0.3 eV": 0.45, "0 to 1.5 eV": 0.55}, "shares_at_the_fermi_level_percent": {"Zr 4d": 64, "Mn 3d": 22, "N 2p": 4, "the rest": 10}, "states_at_the_fermi_level_per_eV_per_atom_of_its_element": {"Zr 4d": 0.49, "Mn 3d": 0.66, "N 2p": 0.056}}, "structure": {"cell": {"a": 3.319, "b": 11.178, "c": 11.697}, "sites": [["Zr", "4a", 0, 0, 0], ["Zr", "4c", 0, 0.4253, 0.25], ["Zr", "8f", 0, 0.2652, 0.6091], ["Mn", "4c", 0, 0.1078, 0.25], ["N", "8f", 0, 0.3659, 0.0586]], "relaxed_in": "r²SCAN", "starting_structure": "a calculated one from the Alexandria database"}, "ground_state": {"method": "r²SCAN", "program": "our DFT code", "energy_above_hull_meV_per_atom": 61, "magnetic_order": "antiferromagnetic"}, "notes_on_the_results": {"notes": ["Within 1.5 eV of the Fermi level the density of states, per eV and atom and averaged over about 0.1 eV, is highest (0.89) at the lower end of that range. Within 1.5 eV of the Fermi level it is lowest (0.39) at +0.55 eV."]}, "run_times": {"this_property": ["Our DFT code, r²SCAN single point with density of states (14 atoms, 363 k-points, 2,646-point k-mesh for the density of states, spin-polarised): 5.0 min on 16 vCPUs (AMD EPYC)."]}}